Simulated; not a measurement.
{"formula": "ScCu4In", "space_group": "F-43m", "property": "surface energy and work function", "of": {"face": "(1 1 0)", "termination": "half a plane of Cu, with ScCu2In at 1.24 Å beneath it as cut"}, "method": {"name": "r²SCAN on a slab", "program": "dft", "known_error": "In our r²SCAN tests, work functions were 0.2 eV too low on average and up to 0.7 (37 faces of 16 crystals), and five elements' mean surface energies within 21% of measurement; compounds' are untested."}, "notes": ["The surface stress is rough: in our test on one face of a metal, it went from 0.8 to 1.9 N/m with the mesh and the thickness.", "The cut leaves half of one plane on each side, and a face that ends in a whole plane can have very different values.", "The cut breaks 23.0 Cu–In (2.91 Å), 17.2 Cu–Cu (2.48 Å), 17.2 Sc–Cu (2.91 Å) and 5.7 Sc–In (3.04 Å) bonds per nm², for the two new faces together.", "The slab is bare and stoichiometric. A learned potential (PET-OMat) chose its cut and starting positions, from which r²SCAN relaxed it. A reconstruction may have been missed, and no other thickness was tried."], "values": {"surface_energy_J_per_m2": 1.68, "work_function_eV": 4.29, "tensile_surface_stress_averaged_over_directions_N_per_m": 1.4, "outer_atoms_move_out_from_slab_middle_A": {"Cu": -0.24}}, "structure": {"cell": {"a": 7.014}, "sites": [["Sc", "4a", 0, 0, 0], ["Cu", "16e", 0.6252, 0.6252, 0.6252], ["In", "4c", 0.25, 0.25, 0.25]], "relaxed_in": "r²SCAN", "starting_structure": "a calculated one from the Materials Project", "slab": {"atoms": 30, "thickness_A": 12.4, "surface_cell": {"a": 4.96, "b": 7.01, "gamma": 90.0}}}, "ground_state": {"method": "r²SCAN", "program": "dft", "energy_above_hull_meV_per_atom": 0, "magnetic_order": "none"}, "notes_on_the_results": {"notes": ["Another cut of this face gives 1.74 J/m², as the mean of its two sides."]}, "run_times": {"this_property": ["The learned potential PET-OMat, first guess at the structure, which DFT may not use (6 atoms): 12 s on 4 vCPUs (AMD EPYC).", "The learned potential PET-OMat, screening and relaxations of candidate slabs, 3 runs (at most 112 atoms): from 34 s (1 face) to 1.7 min (7 faces) on 16 vCPUs, summing to 2.8 min.", "r²SCAN relaxation in a fixed cell, 6 runs (cell with vacuum, 4 steps): from 23 s (24 atoms, 64 k-points) to 63 s (30 atoms, 48 k-points) on 16 vCPUs, summing to 4.6 min.", "r²SCAN single point, 7 runs: from 29 s (24 atoms, 121 k-points, cell with vacuum) to 70 s (30 atoms, 88 k-points, cell with vacuum) on 16 vCPUs (AMD EPYC), summing to 5.5 min.", "r²SCAN single point, 3 runs (6 atoms): from 72 s (2,057 k-points) to 2.6 min (2,376 k-points) on 4 vCPUs (AMD EPYC), summing to 5.2 min.", "Together these used 3.8 vCPU-hours.", "These runs were for 6 cuts of its faces together."]}}